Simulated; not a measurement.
{"formula": "SrZnPdF6", "space_group": "P312", "property": "effective masses", "method": {"name": "r²SCAN without spin–orbit coupling or phonons, as the bare bands' conductivity masses, averaged over each edge's carriers at 300 K", "program": "The DFT code and BoltzTraP2 26.3.1", "known_error": "We have no test on magnets or on bands as narrow as its electrons' and holes', whose masses depend strongly on the functional, and whose real carriers often hop as small polarons."}, "notes": ["A carrier's mass is the harmonic mean over directions.", "The distance to the next band is the least at one k-point, among the states within 0.1 eV of the edge.", "A density-of-states mass is that of one band with both spins which would hold as many carriers.", "The moments are held in their order, which a real crystal may have lost at 300 K. Another order, even of nearly the same energy, can halve or double a heavy mass.", "Coordinates of k are in the reciprocal axes of the conventional cell.", "The remaining notes are on the crystal's structure and ground state.", "r²SCAN can choose the wrong magnetic order, or give one to a crystal that really has none."], "caution": "Some of these results are doubtful; see the notes after them.", "values": {"electron_mass_mₑ": 19, "electron_masses_by_direction_mₑ": {"in the ab plane": 21, "along c": 16}, "electron_density_of_states_mass_mₑ": 15, "effective_density_of_conduction_states_at_300_K_per_cm3": 1.5e+21, "conduction_bottom_at": "L", "distance_to_the_next_conduction_band_of_its_spin_eV": 0.0, "distance_to_the_conduction_bottom_of_the_other_spin_eV": 1.75, "hole_mass_mₑ": 15, "hole_masses_by_direction_mₑ": {"in the ab plane": 14, "along c": 19}, "hole_density_of_states_mass_mₑ": 9.9, "effective_density_of_valence_states_at_300_K_per_cm3": 7.8e+20, "valence_top_at": "near k = (0.34, 0.32, 0.15)", "distance_to_the_next_valence_band_of_its_spin_eV": 0.0, "distance_to_the_valence_top_of_the_other_spin_eV": 0.41}, "structure": {"cell": {"a": 5.49, "c": 5.186}, "sites": [["Sr", "1a", 0, 0, 0], ["Zn", "1d", "1/3", "2/3", 0.5], ["Pd", "1f", "2/3", "1/3", 0.5], ["F", "6l", 0.0196, 0.3649, 0.7186]], "relaxed_in": "r²SCAN", "starting_structure": "a calculated one from the Alexandria database"}, "ground_state": {"method": "r²SCAN", "program": "dft", "energy_above_hull_meV_per_atom": 42, "magnetic_order": "ferromagnetic", "kind_of_order_is_decided_in_this_method": false}, "notes_on_the_results": {"notes": ["The gap of these bands, 2.37 eV, is well under HSE06's, 4.16, so their edges may be other states than the real ones, or have other shapes.", "The remaining notes are on the crystal's structure and ground state.", "The magnetic order is undecided, since the lowest states are too close to rank with confidence.", "The gap depends on the order: in r²SCAN and on the same k-points, another state, with opposed spins and no net moment, has a gap that is 0.07 eV wider.", "Without a U, the gap in r²SCAN of a compound with moments on an open d shell can be several times too narrow."]}, "run_times": {"this_property": ["r²SCAN single point with band energies, 4 runs (9 atoms, 392 k-points, spin-polarised): from 15 s (bands at 65 k-points) to 28 s (bands at 320 k-points) on 16 vCPUs (AMD EPYC), summing to 86 s.", "r²SCAN single point with band energies (9 atoms, 392 k-points, bands at 2 k-points, spin-polarised): 29 s on 4 vCPUs (AMD EPYC).", "BoltzTraP2, band interpolation and Boltzmann transport (9 atoms, 6 bands, 136 irreducible k-points): 8 s on 4 vCPUs (AMD EPYC).", "Together these used 25 vCPU-minutes."]}}